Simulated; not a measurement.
{"formula": "CdSnAsP", "space_group": "I2_12_12_1", "property": "infrared spectrum", "method": {"name": "r²SCAN+rVV10, from the harmonic vibrations at Γ and the Born charges, with the response to a field in r²SCAN", "program": "dft", "known_error": "In our tests of r²SCAN on 200 measured infrared and Raman lines of 41 crystals, half of the frequencies were within 1.6% and nine in ten within 7%, soft ones worst, but no intensity was compared with a measurement."}, "notes": ["By symmetry, the optical modes are 4A, seen in Raman spectra alone; and 5B1 + 6B2 + 6B3, seen in both Raman and infrared spectra.", "The lines are at their harmonic, transverse frequencies. Stability away from Γ wasn't calculated. Only some are described one by one, mostly the strongest. Intensities are areas, averaged over directions and for a mole of the formula as it's written. A relative one has the largest as 100. Brackets give the direction of the field that is absorbed. Only the main shares of the kinetic energy are given. A line with no motion named may still stretch bonds.", "The values leave out spin–orbit coupling."], "caution": "The crystal's structure or ground state is in some doubt; see the notes after the results.", "values": {"infrared_active_lines": 17, "strongest_line_cm-1": 305, "its_intensity_km_per_mol": 224, "total_intensity_km_per_mol": 1088, "highest_polar_longitudinal_frequency_cm-1": 336, "lines": [{"frequency_cm-1": 49, "symmetry": "B2 (∥ b)", "relative_intensity": 0, "raman_active": true, "kinetic_energy": "Cd 64%, Sn 16%"}, {"frequency_cm-1": 197, "symmetry": "B2 (∥ b)", "relative_intensity": 23, "raman_active": true, "kinetic_energy": "As 72%, Cd 28%"}, {"frequency_cm-1": 215, "symmetry": "B1 (∥ c)", "relative_intensity": 30, "raman_active": true, "kinetic_energy": "As 78%, Sn 18%"}, {"frequency_cm-1": 224, "symmetry": "B3 (∥ a)", "relative_intensity": 40, "raman_active": true, "kinetic_energy": "As 57%, Sn 40%"}, {"frequency_cm-1": 234, "symmetry": "B2 (∥ b)", "relative_intensity": 33, "raman_active": true, "kinetic_energy": "As 63%, Sn 37%"}, {"frequency_cm-1": 275, "symmetry": "B3 (∥ a)", "relative_intensity": 53, "raman_active": true, "kinetic_energy": "P 85%", "motion": "stretches Cd–P"}, {"frequency_cm-1": 278, "symmetry": "B1 (∥ c)", "relative_intensity": 62, "raman_active": true, "kinetic_energy": "P 92%", "motion": "stretches Cd–P"}, {"frequency_cm-1": 305, "symmetry": "B2 (∥ b)", "relative_intensity": 100, "raman_active": true, "kinetic_energy": "P 81%", "motion": "stretches Sn–P and Cd–P"}, {"frequency_cm-1": 324, "symmetry": "B3 (∥ a)", "relative_intensity": 68, "raman_active": true, "kinetic_energy": "P 85%, Sn 15%", "motion": "stretches Sn–P"}, {"frequency_cm-1": 329, "symmetry": "B1 (∥ c)", "relative_intensity": 42, "raman_active": true, "kinetic_energy": "P 90%", "motion": "stretches Sn–P"}], "all_absorbing_lines_cm-1": [49, 51, 66, 80, 89, 138, 145, 195, 197, 215, 224, 234, 275, 278, 305, 324, 329], "their_relative_intensities": [0, 0, 0, 0, 0, 8, 3, 23, 23, 30, 40, 33, 53, 62, 100, 68, 42]}, "structure": {"cell": {"a": 5.97, "b": 6.038, "c": 11.778}, "sites": [["Cd", "4c", 0, 0.25, 0.1158], ["Sn", "4c", 0, 0.25, 0.6238], ["As", "4a", 0.2478, 0, 0.25], ["P", "4b", 0.25, 0.5122, 0]], "relaxed_in": "r²SCAN+rVV10", "starting_structure": "a calculated one, made by putting other elements into a structure from the Materials Project or the Crystallography Open Database and relaxing it with the learned potential PET-OMat"}, "ground_state": {"method": "r²SCAN+rVV10", "program": "dft", "energy_above_hull_meV_per_atom": 4, "magnetic_order": "none"}, "notes_on_the_results": {"notes": ["The Born charges, as means over directions and each element's atoms, are 2.14 for Cd, 2.58 for Sn, −2.17 for As and −2.55 for P.", "The remaining notes are on the crystal's structure and ground state.", "In r²SCAN+rVV10, a gap as narrow as this crystal's is often half the real one, or less."]}, "run_times": {"this_property": ["r²SCAN+rVV10 finite-difference Γ-point phonons with their ground state (8 atoms, 200 k-points): 4.7 min on 16 vCPUs (AMD EPYC).", "r²SCAN DFPT permittivity and Born charges with their ground state, 2 runs (8 atoms): 30 min (200 k-points, 8,400-point k-mesh for the field's response in a reduced basis) and 71 min (720 k-points, 5,376-point k-mesh for the field's response in a reduced basis) on 32 vCPUs.", "Together these used 55 vCPU-hours."]}}